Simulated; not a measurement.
{"formula": "CsYCdSe3", "space_group": "Cmcm", "property": "point defect", "of": {"defect": "Cd on Cs's site"}, "method": {"name": "r²SCAN+rVV10 supercell at one k-point, searched from several starting structures in PBEsol, corrected for its size, and set against HSE06's band edges", "program": "VASP 6.6.1, with our DFT code for the band edges and the permittivity, and pydefect 0.10.1 for the correction"}, "notes": ["Charges from +1 to −1 were calculated, in a supercell of 48 atoms whose images lie 10.2 Å apart. There, at one mean-value k-point, away from Γ, VASP relaxed twelve defect structures with PBEsol, and then, with r²SCAN+rVV10, the best at each charge that the defect held. A relaxation stops, often at its first step in the second functional, once it is predicted to gain under 4 meV more in the first or 8 meV in the second, and that gain is counted. One that runs out of steps may have up to 50 meV left. The size correction (after Kumagai and Oba) uses a static permittivity of 7.0 to 13.3 by axis.", "The remaining notes are on the crystal's structure and ground state.", "The gap in r²SCAN+rVV10 is typically 20 to 30% too narrow, by our tests."], "values": {"host_band_gap_eV": 3.14, "stable_charges": [1, -1], "transition_levels": [{"charges": "+1/-1", "above_valence_band_eV": 1.54, "below_conduction_band_eV": 1.6}], "formation_energy_with_fermi_level_at_valence_band_top_eV": {"+1": 0.17, "0": 1.83, "-1": 3.25}, "formation_energy_with_fermi_level_in_mid_gap_eV": 1.68, "growth_for_these_energies": {"favours_the_defect": "most", "chemical_potentials_from_elements_at_0_K_eV": {"Cd": 0.0, "Cs": -1.93}, "in_equilibrium_with": ["elemental Cd", "solid CdSe from the Materials Project", "solid CsY₃Se₅ (structure by analogy)"]}, "opposite_growth": {"chemical_potentials_from_elements_at_0_K_eV": {"Cd": -1.43, "Cs": -2.46}, "in_equilibrium_with": ["solid CsYSe₂ (structure by analogy)", "solid Cs₂Se₅ from the Materials Project", "solid Cs₂Cd₃Se₄ (structure by analogy)"], "adds_to_formation_energy_eV": 0.89}, "capture_of_a_carrier": {"charge_before": 0, "captures": "hole", "zero_phonon_line_eV": 1.66, "relaxation_energy_eV": 1.09, "mean_phonon_energy_meV": null, "huang_rhys_factor": null, "classical_barrier_to_nonradiative_capture_eV": null, "emission_peak_if_radiative_eV": 0.57, "emission_width_at_300_K_eV": 0.56}}, "structure": {"cell": {"a": 4.247, "b": 15.82, "c": 11.094}, "sites": [["Cs", "4c", 0, 0.2571, 0.25], ["Y", "4a", 0, 0, 0], ["Cd", "4c", 0, 0.5431, 0.25], ["Se", "4c", 0, 0.9407, 0.25], ["Se", "8f", 0, 0.379, 0.5444]], "relaxed_in": "r²SCAN+rVV10", "starting_structure": "a measured one from the Crystallography Open Database"}, "ground_state": {"method": "r²SCAN+rVV10", "program": "our DFT code", "energy_above_hull_meV_per_atom": 0, "magnetic_order": "none"}, "notes_on_the_results": {"notes": ["Aligned by the mean electrostatic potential, HSE06's valence-band top lies 0.28 eV below r²SCAN+rVV10's, and its conduction-band bottom 0.19 eV above r²SCAN+rVV10's, whose gap is 2.66 eV with the supercell's settings. Unless it is said below, a deep level stays put while those edges move, so its depth changes by that edge's shift.", "The level (+1/−1) takes more than one electron at once (negative U), and there the charge 0 lies 0.12 eV higher.", "At a charge of +1, it has 4 Se at 2.63 to 2.87 Å and 1 Cs at 3.58 Å, where Cs had 8 Se at 3.60 to 3.79 Å, 2 Cd at 4.00 Å and 2 Cs at 4.25 Å (of which 1 Cs is now 6.49 Å away, 2 Cd are now 4.42 to 4.92 Å away and 5 Se are now 4.97 to 6.73 Å away), and lies 3.0 Å off the site. At a charge of −1, it has 8 Se at 3.51 to 3.96 Å, 2 Cd at 3.98 Å and 2 Cs at 4.03 to 4.06 Å, where Cs had 8 Se at 3.60 to 3.79 Å, 2 Cd at 4.00 Å and 2 Cs at 4.25 Å.", "At a charge of 0 the defect can capture a hole from the valence-band top, which frees 1.66 eV. The atoms then rearrange, by 37.2 amu^½ Å in mass-weighted distance, and give 1.09 eV to phonons, so the emission peaks at 0.57 eV. Of that relaxation, 0.16 eV is the correction for the cell's size, mostly for the ions' polarisation beyond it. The motion and its forces are only those within the cell. An atom moves by 1.5 Å or more, so that distance is too long if a like site lies nearer. By the forces that set off that motion, the phonons' mean energy is 8 meV, and so the Huang–Rhys factor is 133. That makes the band 0.22 eV wide at half its height in the cold, and 0.56 eV at 300 K. The two states' parabolas cross 0.07 eV up, which is the classical barrier to capture without light. Any error in HSE06's gap passes into these energies. This capture is at the level (+1/0), 1.66 eV above the valence-band top and 1.48 eV below the conduction-band bottom. That isn't among the levels above, since the state at a charge of 0 misses being stable by 0.12 eV where it comes nearest. In that state, with one unpaired electron and 52% of the atoms' spin on one Cd, it has 4 Se at 2.77 to 3.92 Å and 2 Cs at 4.25 to 4.37 Å, where Cs had 8 Se at 3.60 to 3.79 Å, 2 Cd at 4.00 Å and 2 Cs at 4.25 Å (of which 2 Cd are now 4.65 to 4.74 Å away and 4 Se are now 4.00 to 4.86 Å away), and lies 1.1 Å off the site. One pair of parabolas doesn't describe so long a move, so the phonons' energy, the Huang–Rhys factor and the barrier can't be trusted. In our tests in GaN, this method's emission peaks were 0.15 to 0.9 eV too low.", "At a charge of +1 it has moved so far that it is really an interstitial beside a vacancy. Only the nearest neighbours are listed, so longer bonds may be left out. HSE06 often makes so wide a gap too narrow, by a few tenths of an eV or, in the widest, by over 2 eV, so levels may lie further from one edge or both than is given, and one just inside the true gap may be missed. The edges' error also passes into the formation energies of charged states, and of those with a shallow or localised carrier."], "on_the_method": {"known_error": "This sort of defect wasn't checked systematically, but donors' levels deeper than 0.1 eV were 0.4 eV from measured ones on average, and anion vacancies' 0.6 eV; formation energies were 0.5 eV off for Schottky and Frenkel pairs, nearly all in halides, and a like calculation of neutral oxygen vacancies was 0.8 eV off."}}, "run_times": {"this_property": ["Our DFT code, r²SCAN single point, 2 runs (12 atoms): 15 s (24 k-points) and 19 s (120 k-points) on 4 vCPUs (AMD EPYC).", "Our DFT code, r²SCAN single point with band energies (12 atoms, 24 k-points, bands at 49 k-points): 9 s on 16 vCPUs (Intel Xeon).", "Our DFT code, r²SCAN single point with band energies (12 atoms, 24 k-points, bands at 8 k-points): 12 s on 4 vCPUs (AMD EPYC).", "Our DFT code, HSE06 single point with band energies (12 atoms, 24 k-points, bands at 1 k-point): 77 s on 16 vCPUs (AMD EPYC).", "Our DFT code, r²SCAN single point with band energies (12 atoms, 81 k-points, bands at 4 k-points): 21 s on 4 vCPUs (Intel Xeon).", "Our DFT code, r²SCAN DFPT Γ-point phonons, permittivity and Born charges with their ground state (12 atoms, 40 k-points, further k-points of its own for the field's response): 59 s on 16 vCPUs (AMD EPYC).", "pydefect, finite-size charge corrections, 13 runs: 1 to 3 s each on 4 vCPUs, summing to 26 s.", "Its runs, timed or not, include those on the perfect crystal, and any on an element, but not those behind its hull of competing phases."]}}